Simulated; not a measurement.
{"formula": "KBH4", "space_group": "P4_2/nmc", "property": "relaxed structure and ground state", "method": {"name": "AM05", "program": "VASP 6.6.1", "in_general": "The crystal is relaxed with density functional theory in VASP, a plane-wave PAW code, using AM05, a GGA functional, with spin. DFT starts from a learned potential's guess (PET-MAD or PET-OMat) where that lies near the starting structure, and from the starting structure too where the guess goes far. A few collinear magnetic orders are tried wherever a moment survives, and the relaxation keeps the starting symmetry unless such an order lowers it. All this is at 0 K, for perfectly ordered crystals, without zero-point energy, spin–orbit coupling, a Hubbard U or long-range dispersion forces. VASP gives the energies, forces and stresses, and our own optimiser moves the atoms and the cell, with the stress corrected for the finite cutoff.", "caveats": ["H₂ and N₂ may have been run in smaller boxes in this functional, which moves their energies by about 4 and 3 meV per atom.", "At room temperature it is cubic, with its BH₄ ions oriented at random. This is the ordered tetragonal form that it takes when cold."]}, "structure": {"origin_choice": 2, "cell": {"a": 4.733, "c": 6.654}, "sites": [["K", "2a", 0.75, 0.25, 0.75], ["B", "2b", 0.75, 0.25, 0.25], ["H", "8g", 0.25, 0.5369, 0.643]], "relaxed_in": "AM05", "starting_structure": "a measured one, of the deuterated compound, from the Crystallography Open Database", "before_relaxation": {"space_group": "P4_2/nmc", "origin_choice": 2, "cell": {"a": 4.684, "c": 6.571}, "sites": [["K", "2a", 0.75, 0.25, 0.75], ["B", "2b", 0.75, 0.25, 0.25], ["H", "8g", 0.25, 0.54, 0.644]]}}, "values": {"volume_Å3_per_atom": 12.42, "density_g_per_cm3": 1.2, "formation_energy_eV_per_atom": -0.352, "band_gap_eV": 6.02, "least_direct_gap_eV": 6.04, "magnetic_order": "none"}, "measured": ["Measured at an unlisted temperature: a = 4.684 Å and c = 6.571 Å (Renaudin et al., Journal of Alloys and Compounds 375, 98, 2004; COD 1533050). That crystal had deuterium in place of hydrogen. The relaxed volume is 3.4% larger. In the measured cell, the relaxed fractional coordinates put every atom within 0.02 Å of its measured place."], "notes_on_the_results": {"notes": ["Relaxed KBH₄: space group P4_2/nmc, 12 atoms in the primitive cell, 12.42 Å³ per atom, 1.20 g/cm³", "Neighbours: K has 12 H (4 at 2.80 and 8 at 2.82 Å). B has 4 H at 1.23 Å. H has 1 B at 1.23 Å and 3 K (1 at 2.80 and 2 at 2.82 Å).", "Formation energy: −0.352 eV per atom, from bcc K (space group Im-3m), α-rhombohedral B (space group R-3m) and H₂ molecules.", "Magnetism: no moments survive from a start with parallel spins.", "Band gap (AM05): 6.02 eV, indirect, from Γ to a point near k = (0, 0, 0.2). At their nearest, the two edges' k-points lie 0.19 Å⁻¹ apart. The least direct gap is 6.04 eV, at a point near k = (0, 0, 0.17). Here k is in the reciprocal axes of the conventional cell."]}, "run_times": {"this_calculation": ["VASP, AM05 single point (12 atoms, 36 k-points, spin-polarised, light settings): 28 s on 16 vCPUs (AMD EPYC).", "The learned potential PET-OMat, finite-difference Hessian to precondition DFT's relaxation, 3 runs (12 atoms): 8 to 9 s each on 4 vCPUs (AMD EPYC), summing to 26 s.", "VASP, AM05 relaxation, 3 runs (12 atoms): from 24 s (36 k-points, 3 steps) to 63 s (150 k-points, 3 steps) on 16 vCPUs, summing to 2.1 min.", "VASP, AM05 single point with band energies (12 atoms, 64 k-points, bands at 74 k-points): 35 s on 16 vCPUs (AMD EPYC).", "Together these used 52 vCPU-minutes."]}}